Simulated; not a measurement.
{"formula": "HgC3NH4Br2", "space_group": "P-1", "property": "Bader charges", "method": {"name": "r²SCAN+rVV10, with Bader's analysis of the density", "program": "our DFT code", "known_error": "In our tests on over 100 crystals, our DFT code's and VASP's mean charges of an element differed by 0.01 e in the median, and by about 0.3 e at most, in perchlorates, where our DFT code's match a calculation with all the electrons."}, "notes": ["Sites are numbered by element in the order of the structure's list, and are given only where an element's atoms differ by 0.05 e or more.", "A Bader charge is not an oxidation state: in a salt it's usually smaller, and in an alloy it also counts how the atoms share the space.", "Our own script averages the atoms' charges, and gives any maximum of the density on a bond between two like atoms of a non-metal or metalloid to those atoms.", "The values leave out spin–orbit coupling.", "The remaining notes are on the crystal's structure and ground state.", "In a crystal of molecules, the gap in r²SCAN+rVV10 was typically 35 to 45% narrower than by G₀W₀ in our tests."], "values": {"mean_charges_e": {"N": -1.3, "H": 0.07, "Hg": 0.76, "C": 0.36, "Br": -0.41}, "charges_of_unlike_sites_e": {"H1": 0.06, "H2": 0.11, "H3": 0.06, "H4": 0.05, "C1": 0.56, "C2": 0.55, "C3": -0.02}, "mean_basin_volumes_Å3": {"N": 14.4, "H": 6.7, "Hg": 22.4, "C": 9.3, "Br": 36.0}}, "structure": {"cell": {"a": 3.994, "b": 9.102, "c": 9.889, "alpha": 100.59, "beta": 98.22, "gamma": 108.29}, "sites": [["N", "2i", -0.0519, 0.1078, 0.1049], ["H", "2i", 0.0228, 0.8977, 0.3159], ["H", "2i", 0.0634, 0.2667, 0.979], ["H", "2i", 0.4202, 0.2024, 0.7817], ["H", "2i", 0.2831, -0.002, 0.6914], ["Hg", "2i", 0.1205, 0.3577, 0.3082], ["C", "2i", 0.09, 0.0396, 0.8803], ["C", "2i", 0.0348, 0.1464, 0.9878], ["C", "2i", 0.1991, 0.0875, 0.7523], ["Br", "2i", 0.2244, 0.5124, 0.8313], ["Br", "2i", 0.4802, 0.727, 0.5251]], "relaxed_in": "r²SCAN+rVV10", "starting_structure": "a measured one from the Crystallography Open Database"}, "ground_state": {"method": "r²SCAN+rVV10", "program": "our DFT code", "energy_above_hull_meV_per_atom": 213, "magnetic_order": "none"}, "run_times": {"this_property": ["Our DFT code, r²SCAN+rVV10 single point with Bader charges (22 atoms, 144 k-points): 17 s on 16 vCPUs (AMD EPYC)."]}}